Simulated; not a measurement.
{"formula": "AgCl", "space_group": "Fm-3m", "property": "the elastic constants, and the bulk, shear and Young's moduli", "method": {"name": "small strains, starting from the crystal as relaxed in PBE", "program": "our DFT code", "run_in": "PBE", "as_run": ["Our DFT code strained the relaxed crystal, in PBE."], "in_general": "The cell is strained slightly along each independent direction, its atoms are relaxed, and the elastic constants are read from the stresses, in the ground state's own method and magnetic order. The moduli are Hill's means for a dense polycrystal at 0 K. They say how a perfect crystal gives at first, and nothing of when it yields or breaks. Our DFT code, VASP or ABINIT gives the forces and stresses, and our own scripts fit the constants to them. Outside our DFT code they also relax the atoms, and they correct VASP's stress for its cutoff."}, "notes": ["Our DFT code strained the relaxed crystal, in PBE."], "values": {"bulk_modulus_in_GPa": 42, "shear_modulus_in_GPa": 7, "Young's_modulus_in_GPa": 20}, "structure": {"cell": {"a": 5.612}, "sites": [["Ag", "4a", 0, 0, 0], ["Cl", "4b", 0.5, 0.5, 0.5]], "relaxed_in": "PBE", "starting_structure": "a measured one from the Crystallography Open Database"}, "notes_on_the_results": {"notes": ["Elastic constants in GPa (atoms relaxed under strains of about 1%): C₁₁ = 52.4, C₁₂ = 36.7, C₄₄ = 6.3.", "A polycrystal, by Hill's mean: bulk modulus 41.9 GPa, shear modulus 6.9 GPa, Young's modulus 19.6 GPa, Poisson's ratio 0.42."]}, "run_times": {"this_calculation": ["Our DFT code, PBE relaxation in a fixed cell for the elastic constants, 2 runs (2 atoms, 11×11×11 k-mesh, 1 step): 2 to 6 s each on 4 vCPUs (Intel Xeon)."]}}